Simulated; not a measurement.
{"material": "monolayer MoSe₂ on NiSi₂(110)", "family": "contacts to monolayer semiconductors", "design": {"channel": "MoSe2", "contact": "NiSi2", "face": "(110)"}, "system": "monolayer MoSe₂ on NiSi₂(110)", "channel": "MoSe₂", "contact": "NiSi₂", "contact_structure": "fluorite", "contact_face": "(110)", "method": "One unstrained sheet on a slab of the contact, relaxed in r²SCAN+rVV10 by our DFT code, with 0.1 eV of Gaussian smearing, from a structure that the learned potential PET-MAD had chosen and relaxed. The free sheet's HSE06 band edges, with spin–orbit shifts from r²SCAN in VASP, are placed by the electrostatic potential at the sheet's innermost atoms. The values are the cells' weighted mean.", "check_against_measurements": {"summary": "Against published spectra of 18 monolayers on clean conductors (such as those of Bruix et al.), hole barriers were 0.20 eV off (root mean square, and 0.64 at worst), and the change from one channel to another 0.13 eV off, while three monolayer transistors' electron barriers (Xing et al. and Liu et al.) were 0.16 to 0.63 eV under the calculated ones. The change from one contact to another is much less sure: in those spectra it was 0.23 eV off, no better than predicting no change (0.20), and in devices, mostly of thicker flakes that were calculated as one sheet, it was 0.34 eV off against 0.42, a gain that rests on one laboratory's series, with only 5 of 14 large calculated changes measured at half their size or more. One more measured contact gave no result, as its relaxation didn't settle. A later comparison, with one spectrum each of MoSSe, WSSe, PtTe₂, phosphorene, arsenene and PbI₂ (such as that of Sakano et al.), was worse: their hole barriers were 0.38 eV off (0.73 for phosphorene), and a change of channel 0.41 eV, against 0.73 for predicting none. Beyond those, only the dichalcogenides of Mo and W, PtSe₂, InSe and GaSe were compared. The other properties, the metallic compounds and most of the other contacts weren't.", "properties": {"electron barrier": {"bar": "missed, with an error of 0.23 eV in a change of contact in spectra, against 0.20 for predicting no change, though it met the bar in devices and, over all the spectra, for a change of channel", "least_change_taken_as_resolved": "0.45 eV"}, "hole barrier": {"bar": "missed, with an error of 0.23 eV in a change of contact in spectra, against 0.20 for predicting no change, though it met the bar in devices and, over all the spectra, for a change of channel", "least_change_taken_as_resolved": "0.45 eV"}}, "failed": {"a barrier's change between two contacts, against spectra": "an error in a change of 0.23 eV, against a bar of 0.40 and 0.20 for predicting no change, though it beat that against devices"}}, "limits": "This is an ideal, clean and static contact to an undoped sheet, unlike a metal that is evaporated straight onto one. The free sheet's edges are moved rigidly, which leaves out the contact's screening of the gap and the mixing of their states. Barriers read from transistors can be far lower. Only pure Fe, Co and Ni have spin, and no charge density wave is looked for. The sheet can shift one thin slab's work function by up to about 0.3 eV.", "definitions": "The electron barrier is the sheet's conduction edge less the Fermi level, and the hole barrier the Fermi level less its valence edge. The spacing is between the two facing planes of atoms. The work of separation parts the two without letting either relax.", "free_sheet": {"structure": "2H", "lattice_A": [3.304, 3.304], "ionisation_energy_eV": 5.622, "electron_affinity_eV": 3.817}, "values": {"electron_barrier_eV": 0.98, "hole_barrier_eV": 0.825, "work_function_of_slab_underside_eV": 4.941, "vacuum_level_change_on_adding_sheet_eV": -0.137, "rigid_work_of_separation_J_per_m2": 0.377, "spacing_between_outer_planes_A": 3.312}, "cells": [{"contact_thickness": "5 planes", "contact_strains": [0.0405, 0.0003], "area_A2": 170.14, "weight": 0.5, "values": {"electron_barrier_eV": 1.069, "hole_barrier_eV": 0.736, "work_function_of_slab_underside_eV": 5.026, "vacuum_level_change_on_adding_sheet_eV": -0.133, "rigid_work_of_separation_J_per_m2": 0.374, "spacing_between_outer_planes_A": 3.329}, "largest_force_eV_per_A": 0.03, "structure_from_learned_potential": {"cell_A": [[-6.607, 0.0, 0.0], [-1.652, -25.749, 0.0], [0.0, 0.0, 28.324]], "symbols": ["Mo", "Se", "Se", "Mo", "Se", "Se", "Mo", "Se", "Se", "Mo", "Se", "Se", "Mo", "Se", "Se", "Mo", "Se", "Se", "Mo", "Se", "Se", "Mo", "Se", "Se", "Mo", "Se", "Se", "Mo", "Se", "Se", "Mo", "Se", "Se", "Mo", "Se", "Se", "Mo", "Se", "Se", "Mo", "Se", "Se", "Mo", "Se", "Se", "Mo", "Se", "Se", "Mo", "Se", "Se", "Mo", "Se", "Se", "Si", "Si", "Si", "Si", "Si", "Si", "Si", "Si", "Si", "Si", "Si", "Si", "Si", "Si", "Si", "Si", "Ni", "Ni", "Ni", "Ni", "Ni", "Ni", "Ni", "Ni", "Si", "Si", "Si", "Si", "Si", "Si", "Si", "Si", "Si", "Si", "Si", "Si", "Si", "Si", "Si", "Si", "Ni", "Ni", "Ni", "Ni", "Ni", "Ni", "Ni", "Ni", "Si", "Si", "Si", "Si", "Si", "Si", "Si", "Si", "Si", "Si", "Si", "Si", "Si", "Si", "Si", "Si", "Ni", "Ni", "Ni", "Ni", "Ni", "Ni", "Ni", "Ni", "Si", "Si", "Si", "Si", "Si", "Si", "Si", "Si", "Si", "Si", "Si", "Si", "Si", "Si", "Si", "Si", "Ni", "Ni", "Ni", "Ni", "Ni", "Ni", "Ni", "Ni", "Si", "Si", "Si", "Si", "Si", "Si", "Si", "Si", "Si", "Si", "Si", "Si", "Si", "Si", "Si", "Si", "Ni", "Ni", "Ni", "Ni", "Ni", "Ni", "Ni", "Ni"], "positions_A": [[-11.782, -47.005, 19.642], [-11.779, -45.109, 21.316], [-11.776, -45.09, 17.996], [-8.477, -47.004, 19.647], [-8.474, -45.104, 21.318], [-8.476, -45.087, 18.009], [-10.129, -44.146, 19.663], [-10.12, -42.237, 21.323], [-10.12, -42.236, 18.015], [-11.773, -41.284, 19.664], [-11.761, -39.369, 21.316], [-11.756, -39.382, 18.004], [-6.82, -44.143, 19.661], [-6.816, -42.238, 21.324], [-6.816, -42.233, 18.004], [-8.464, -41.281, 19.665], [-8.456, -39.368, 21.317], [-8.455, -39.377, 18.003], [-10.105, -38.419, 19.655], [-10.097, -36.502, 21.303], [-10.097, -36.52, 17.993], [-11.75, -35.558, 19.64], [-11.749, -33.641, 21.289], [-11.748, -33.66, 17.981], [-6.802, -38.419, 19.65], [-6.797, -36.504, 21.3], [-6.79, -36.521, 17.984], [-8.444, -35.554, 19.633], [-8.447, -33.643, 21.286], [-8.443, -33.652, 17.969], [-10.097, -32.694, 19.622], [-10.098, -30.781, 21.272], [-10.102, -30.789, 17.964], [-11.755, -29.835, 19.615], [-11.758, -27.922, 21.262], [-11.763, -27.928, 17.964], [-6.795, -32.696, 19.626], [-6.8, -30.781, 21.277], [-6.785, -30.801, 17.959], [-8.448, -29.833, 19.606], [-8.462, -27.928, 21.266], [-8.45, -27.933, 17.934], [-10.106, -26.97, 19.597], [-10.122, -25.077, 21.272], [-10.126, -25.055, 17.939], [-6.813, -26.978, 19.608], [-6.817, -25.074, 21.269], [-6.813, -25.061, 17.971], [-8.476, -24.118, 19.617], [-8.478, -22.224, 21.293], [-8.471, -22.195, 17.985], [-5.163, -24.111, 19.617], [-5.171, -22.221, 21.297], [-5.181, -22.189, 17.977], [-4.291, -3.216, 14.632], [0.046, 0.015, 14.624], [-6.36, -9.639, 14.649], [-2.021, -6.435, 14.646], [-4.09, -12.847, 14.648], [-6.141, -19.289, 14.658], [-1.812, -16.068, 14.66], [-3.869, -22.508, 14.637], [-6.554, -4.856, 14.638], [-2.215, -1.631, 14.628], [-2.009, -11.285, 14.659], [-4.281, -8.07, 14.66], [-6.341, -14.506, 14.646], [-1.794, -20.924, 14.648], [-4.068, -17.718, 14.649], [-6.135, -24.145, 14.636], [-6.556, -2.418, 14.579], [-3.871, -24.948, 14.579], [-2.015, -8.854, 14.551], [-4.286, -5.636, 14.564], [-6.354, -12.069, 14.556], [-1.805, -18.503, 14.549], [-4.08, -15.285, 14.555], [-6.139, -21.726, 14.562], [-1.032, -3.219, 12.761], [-3.304, 0.0, 12.761], [-3.097, -9.656, 12.761], [-5.368, -6.437, 12.761], [-0.826, -12.875, 12.761], [-2.891, -19.312, 12.761], [-5.162, -16.093, 12.761], [-7.227, -22.531, 12.761], [-3.2, -4.828, 12.761], [-5.472, -1.609, 12.761], [-5.265, -11.265, 12.761], [-0.929, -8.047, 12.761], [-2.994, -14.484, 12.761], [-5.059, -20.922, 12.761], [-7.33, -17.703, 12.761], [-2.788, -24.14, 12.761], [-3.252, -2.414, 12.642], [-7.175, -24.945, 12.642], [-5.317, -8.851, 12.642], [-0.981, -5.633, 12.642], [-3.046, -12.07, 12.642], [-5.11, -18.507, 12.642], [-7.382, -15.289, 12.642], [-2.839, -21.726, 12.642], [-4.336, -3.219, 10.819], [-8.259, -25.75, 10.819], [-6.401, -9.656, 10.819], [-2.065, -6.437, 10.819], [-4.13, -12.875, 10.819], [-6.194, -19.312, 10.819], [-1.858, -16.093, 10.819], [-3.923, -22.531, 10.819], [-6.504, -4.828, 10.819], [-2.168, -1.609, 10.819], [-1.962, -11.265, 10.819], [-4.233, -8.047, 10.819], [-6.298, -14.484, 10.819], [-1.755, -20.922, 10.819], [-4.026, -17.703, 10.819], [-6.091, -24.14, 10.819], [-6.556, -2.414, 10.831], [-3.872, -24.945, 10.831], [-2.013, -8.851, 10.831], [-4.284, -5.633, 10.831], [-6.349, -12.07, 10.831], [-1.807, -18.507, 10.831], [-4.078, -15.289, 10.831], [-6.143, -21.726, 10.831], [-1.032, -3.219, 8.898], [-4.956, -25.75, 8.898], [-3.097, -9.656, 8.898], [-5.368, -6.437, 8.898], [-0.826, -12.875, 8.898], [-2.891, -19.312, 8.898], [-5.162, -16.093, 8.898], [-7.227, -22.531, 8.898], [-3.2, -4.828, 8.898], [-5.472, -1.609, 8.898], [-5.265, -11.265, 8.898], [-0.929, -8.047, 8.898], [-2.994, -14.484, 8.898], [-5.059, -20.922, 8.898], [-7.33, -17.703, 8.898], [-2.788, -24.14, 8.898], [-3.252, -2.414, 8.988], [-7.175, -24.945, 8.988], [-5.317, -8.851, 8.988], [-0.981, -5.633, 8.988], [-3.046, -12.07, 8.988], [-5.11, -18.507, 8.988], [-7.382, -15.289, 8.988], [-2.839, -21.726, 8.988], [-4.336, -3.219, 7.0], [-8.259, -25.75, 7.0], [-6.401, -9.656, 7.0], [-2.065, -6.437, 7.0], [-4.13, -12.875, 7.0], [-6.194, -19.312, 7.0], [-1.858, -16.093, 7.0], [-3.923, -22.531, 7.0], [-6.504, -4.828, 7.0], [-2.168, -1.609, 7.0], [-1.962, -11.265, 7.0], [-4.233, -8.047, 7.0], [-6.298, -14.484, 7.0], [-1.755, -20.922, 7.0], [-4.026, -17.703, 7.0], [-6.091, -24.14, 7.0], [-6.556, -2.414, 7.109], [-3.872, -24.945, 7.109], [-2.013, -8.851, 7.109], [-4.284, -5.633, 7.109], [-6.349, -12.07, 7.109], [-1.807, -18.507, 7.109], [-4.078, -15.289, 7.109], [-6.143, -21.726, 7.109]]}, "structure_after_dft": {"cell_A": [[-6.607, 0.0, 0.0], [-1.652, -25.749, 0.0], [0.0, 0.0, 28.324]], "symbols": ["Mo", "Se", "Se", "Mo", "Se", "Se", "Mo", "Se", "Se", "Mo", "Se", "Se", "Mo", "Se", "Se", "Mo", "Se", "Se", "Mo", "Se", "Se", "Mo", "Se", "Se", "Mo", "Se", "Se", "Mo", "Se", "Se", "Mo", "Se", "Se", "Mo", "Se", "Se", "Mo", "Se", "Se", "Mo", "Se", "Se", "Mo", "Se", "Se", "Mo", "Se", "Se", "Mo", "Se", "Se", "Mo", "Se", "Se", "Si", "Si", "Si", "Si", "Si", "Si", "Si", "Si", "Si", "Si", "Si", "Si", "Si", "Si", "Si", "Si", "Ni", "Ni", "Ni", "Ni", "Ni", "Ni", "Ni", "Ni", "Si", "Si", "Si", "Si", "Si", "Si", "Si", "Si", "Si", "Si", "Si", "Si", "Si", "Si", "Si", "Si", "Ni", "Ni", "Ni", "Ni", "Ni", "Ni", "Ni", "Ni", "Si", "Si", "Si", "Si", "Si", "Si", "Si", "Si", "Si", "Si", "Si", "Si", "Si", "Si", "Si", "Si", "Ni", "Ni", "Ni", "Ni", "Ni", "Ni", "Ni", "Ni", "Si", "Si", "Si", "Si", "Si", "Si", "Si", "Si", "Si", "Si", "Si", "Si", "Si", "Si", "Si", "Si", "Ni", "Ni", "Ni", "Ni", "Ni", "Ni", "Ni", "Ni", "Si", "Si", "Si", "Si", "Si", "Si", "Si", "Si", "Si", "Si", "Si", "Si", "Si", "Si", "Si", "Si", "Ni", "Ni", "Ni", "Ni", "Ni", "Ni", "Ni", "Ni"], "positions_A": [[-11.769, -47.007, 19.608], [-11.77, -45.106, 21.276], [-11.765, -45.093, 17.955], [-8.465, -47.004, 19.616], [-8.463, -45.101, 21.279], [-8.467, -45.088, 17.969], [-10.118, -44.144, 19.629], [-10.113, -42.236, 21.286], [-10.114, -42.232, 17.979], [-11.767, -41.281, 19.632], [-11.762, -39.371, 21.286], [-11.76, -39.375, 17.972], [-6.81, -44.142, 19.621], [-6.812, -42.238, 21.284], [-6.81, -42.23, 17.961], [-8.46, -41.278, 19.628], [-8.457, -39.37, 21.286], [-8.458, -39.364, 17.969], [-10.109, -38.416, 19.63], [-10.104, -36.505, 21.284], [-10.105, -36.506, 17.974], [-11.757, -35.556, 19.627], [-11.756, -33.642, 21.278], [-11.75, -33.656, 17.965], [-6.804, -38.416, 19.628], [-6.803, -36.507, 21.282], [-6.801, -36.513, 17.96], [-8.451, -35.552, 19.622], [-8.451, -33.642, 21.275], [-8.456, -33.649, 17.952], [-10.103, -32.692, 19.617], [-10.102, -30.778, 21.263], [-10.117, -30.791, 17.948], [-11.762, -29.836, 19.61], [-11.758, -27.92, 21.254], [-11.773, -27.935, 17.949], [-6.8, -32.697, 19.613], [-6.807, -30.784, 21.263], [-6.79, -30.804, 17.939], [-8.453, -29.837, 19.592], [-8.465, -27.93, 21.248], [-8.451, -27.938, 17.914], [-10.109, -26.975, 19.581], [-10.117, -25.076, 21.247], [-10.12, -25.061, 17.914], [-6.813, -26.98, 19.601], [-6.811, -25.07, 21.254], [-6.812, -25.074, 17.951], [-8.468, -24.12, 19.598], [-8.467, -22.218, 21.263], [-8.46, -22.207, 17.951], [-5.159, -24.114, 19.594], [-5.16, -22.216, 21.263], [-5.169, -22.194, 17.94], [-4.273, -3.204, 14.641], [0.062, 0.028, 14.633], [-6.34, -9.628, 14.65], [-2.0, -6.424, 14.651], [-4.072, -12.839, 14.652], [-6.132, -19.285, 14.653], [-1.8, -16.064, 14.656], [-3.859, -22.499, 14.639], [-6.571, -4.86, 14.644], [-2.23, -1.639, 14.638], [-2.021, -11.296, 14.649], [-4.298, -8.075, 14.652], [-6.355, -14.518, 14.645], [-1.818, -20.933, 14.654], [-4.086, -17.726, 14.651], [-6.153, -24.156, 14.645], [-6.556, -2.416, 14.596], [-3.871, -24.945, 14.595], [-2.013, -8.857, 14.575], [-4.285, -5.637, 14.581], [-6.35, -12.07, 14.576], [-1.807, -18.501, 14.568], [-4.079, -15.283, 14.572], [-6.142, -21.723, 14.577], [-1.032, -3.219, 12.774], [-3.304, 0.0, 12.774], [-3.097, -9.656, 12.774], [-5.368, -6.437, 12.774], [-0.826, -12.875, 12.774], [-2.891, -19.312, 12.774], [-5.162, -16.093, 12.774], [-7.227, -22.531, 12.774], [-3.2, -4.828, 12.774], [-5.472, -1.609, 12.774], [-5.265, -11.265, 12.774], [-0.929, -8.047, 12.774], [-2.994, -14.484, 12.774], [-5.059, -20.922, 12.774], [-7.33, -17.703, 12.774], [-2.788, -24.14, 12.774], [-3.252, -2.414, 12.658], [-7.175, -24.945, 12.658], [-5.317, -8.851, 12.658], [-0.981, -5.633, 12.658], [-3.046, -12.07, 12.658], [-5.11, -18.507, 12.658], [-7.382, -15.289, 12.658], [-2.839, -21.726, 12.658], [-4.336, -3.219, 10.828], [-8.259, -25.75, 10.828], [-6.401, -9.656, 10.828], [-2.065, -6.437, 10.828], [-4.13, -12.875, 10.828], [-6.194, -19.312, 10.828], [-1.858, -16.093, 10.828], [-3.923, -22.531, 10.828], [-6.504, -4.828, 10.828], [-2.168, -1.609, 10.828], [-1.962, -11.265, 10.828], [-4.233, -8.047, 10.828], [-6.298, -14.484, 10.828], [-1.755, -20.922, 10.828], [-4.026, -17.703, 10.828], [-6.091, -24.14, 10.828], [-6.556, -2.414, 10.836], [-3.872, -24.945, 10.836], [-2.013, -8.851, 10.836], [-4.284, -5.633, 10.836], [-6.349, -12.07, 10.836], [-1.807, -18.507, 10.836], [-4.078, -15.289, 10.836], [-6.143, -21.726, 10.836], [-1.032, -3.219, 8.909], [-4.956, -25.75, 8.909], [-3.097, -9.656, 8.909], [-5.368, -6.437, 8.909], [-0.826, -12.875, 8.909], [-2.891, -19.312, 8.909], [-5.162, -16.093, 8.909], [-7.227, -22.531, 8.909], [-3.2, -4.828, 8.909], [-5.472, -1.609, 8.909], [-5.265, -11.265, 8.909], [-0.929, -8.047, 8.909], [-2.994, -14.484, 8.909], [-5.059, -20.922, 8.909], [-7.33, -17.703, 8.909], [-2.788, -24.14, 8.909], [-3.252, -2.414, 8.987], [-7.175, -24.945, 8.987], [-5.317, -8.851, 8.987], [-0.981, -5.633, 8.987], [-3.046, -12.07, 8.987], [-5.11, -18.507, 8.987], [-7.382, -15.289, 8.987], [-2.839, -21.726, 8.987], [-4.336, -3.219, 7.026], [-8.259, -25.75, 7.026], [-6.401, -9.656, 7.026], [-2.065, -6.437, 7.026], [-4.13, -12.875, 7.026], [-6.194, -19.312, 7.026], [-1.858, -16.093, 7.026], [-3.923, -22.531, 7.026], [-6.504, -4.828, 7.026], [-2.168, -1.609, 7.026], [-1.962, -11.265, 7.026], [-4.233, -8.047, 7.026], [-6.298, -14.484, 7.026], [-1.755, -20.922, 7.026], [-4.026, -17.703, 7.026], [-6.091, -24.14, 7.026], [-6.556, -2.414, 7.116], [-3.872, -24.945, 7.116], [-2.013, -8.851, 7.116], [-4.284, -5.633, 7.116], [-6.349, -12.07, 7.116], [-1.807, -18.507, 7.116], [-4.078, -15.289, 7.116], [-6.143, -21.726, 7.116]]}}, {"contact_thickness": "6 planes", "contact_strains": [0.0405, 0.0003], "area_A2": 170.14, "weight": 0.5, "values": {"electron_barrier_eV": 0.89, "hole_barrier_eV": 0.915, "work_function_of_slab_underside_eV": 4.856, "vacuum_level_change_on_adding_sheet_eV": -0.141, "rigid_work_of_separation_J_per_m2": 0.381, "spacing_between_outer_planes_A": 3.296}, "largest_force_eV_per_A": 0.008, "structure_from_learned_potential": {"cell_A": [[-6.607, 0.0, 0.0], [-1.652, -25.749, 0.0], [0.0, 0.0, 30.228]], "symbols": ["Mo", "Se", "Se", "Mo", "Se", "Se", "Mo", "Se", "Se", "Mo", "Se", "Se", "Mo", "Se", "Se", "Mo", "Se", "Se", "Mo", "Se", "Se", "Mo", "Se", "Se", "Mo", "Se", "Se", "Mo", "Se", "Se", "Mo", "Se", "Se", "Mo", "Se", "Se", "Mo", "Se", "Se", "Mo", "Se", "Se", "Mo", "Se", "Se", "Mo", "Se", "Se", "Mo", "Se", "Se", "Mo", "Se", "Se", "Si", "Si", "Si", "Si", "Si", "Si", "Si", "Si", "Si", "Si", "Si", "Si", "Si", "Si", "Si", "Si", "Ni", "Ni", "Ni", "Ni", "Ni", "Ni", "Ni", "Ni", "Si", "Si", "Si", "Si", "Si", "Si", "Si", "Si", "Si", "Si", "Si", "Si", "Si", "Si", "Si", "Si", "Ni", "Ni", "Ni", "Ni", "Ni", "Ni", "Ni", "Ni", "Si", "Si", "Si", "Si", "Si", "Si", "Si", "Si", "Si", "Si", "Si", "Si", "Si", "Si", "Si", "Si", "Ni", "Ni", "Ni", "Ni", "Ni", "Ni", "Ni", "Ni", "Si", "Si", "Si", "Si", "Si", "Si", "Si", "Si", "Si", "Si", "Si", "Si", "Si", "Si", "Si", "Si", "Ni", "Ni", "Ni", "Ni", "Ni", "Ni", "Ni", "Ni", "Si", "Si", "Si", "Si", "Si", "Si", "Si", "Si", "Si", "Si", "Si", "Si", "Si", "Si", "Si", "Si", "Ni", "Ni", "Ni", "Ni", "Ni", "Ni", "Ni", "Ni", "Si", "Si", "Si", "Si", "Si", "Si", "Si", "Si", "Si", "Si", "Si", "Si", "Si", "Si", "Si", "Si", "Ni", "Ni", "Ni", "Ni", "Ni", "Ni", "Ni", "Ni"], "positions_A": [[-9.06, -33.338, 21.474], [-9.061, -31.435, 23.133], [-9.06, -31.419, 19.84], [-5.745, -33.33, 21.458], [-5.761, -31.44, 23.136], [-5.762, -31.414, 19.799], [-7.407, -30.469, 21.48], [-7.414, -28.59, 23.172], [-7.425, -28.539, 19.847], [-9.066, -27.612, 21.528], [-9.064, -25.723, 23.212], [-9.068, -25.686, 19.901], [-4.115, -30.478, 21.484], [-4.113, -28.59, 23.169], [-4.105, -28.547, 19.866], [-5.766, -27.616, 21.522], [-5.762, -25.728, 23.209], [-5.758, -25.692, 19.891], [-7.41, -24.754, 21.559], [-7.41, -22.851, 23.228], [-7.409, -22.842, 19.907], [-9.058, -21.892, 21.567], [-9.053, -19.975, 23.215], [-9.053, -19.992, 19.899], [-4.112, -24.756, 21.562], [-4.106, -22.85, 23.227], [-4.107, -22.844, 19.919], [-5.759, -21.895, 21.568], [-5.75, -19.976, 23.214], [-5.746, -19.999, 19.903], [-7.4, -19.032, 21.546], [-7.394, -17.11, 23.186], [-7.388, -17.142, 19.87], [-9.042, -16.167, 21.515], [-9.045, -14.251, 23.163], [-9.04, -14.271, 19.846], [-4.095, -19.03, 21.55], [-4.088, -17.108, 23.189], [-4.087, -17.137, 19.878], [-5.74, -16.17, 21.522], [-5.738, -14.249, 23.166], [-5.738, -14.276, 19.86], [-7.392, -13.308, 21.501], [-7.397, -11.39, 23.148], [-7.383, -11.417, 19.833], [-4.086, -13.305, 21.496], [-4.088, -11.391, 23.143], [-4.092, -11.404, 19.833], [-5.744, -10.447, 21.484], [-5.745, -8.531, 23.126], [-5.752, -8.54, 19.83], [-2.438, -10.446, 21.476], [-2.452, -8.537, 23.131], [-2.434, -8.549, 19.8], [-4.271, -3.186, 16.513], [0.065, 0.032, 16.532], [-6.347, -9.644, 16.514], [-2.009, -6.413, 16.502], [-4.079, -12.859, 16.524], [-6.143, -19.275, 16.529], [-1.81, -16.064, 16.526], [-3.864, -22.498, 16.54], [-6.561, -4.846, 16.512], [-2.219, -1.621, 16.528], [-2.026, -11.3, 16.52], [-4.295, -8.08, 16.508], [-6.358, -14.513, 16.542], [-1.808, -20.953, 16.526], [-4.083, -17.733, 16.536], [-6.143, -24.162, 16.532], [-6.55, -2.417, 16.473], [-3.869, -24.942, 16.454], [-2.018, -8.851, 16.483], [-4.285, -5.635, 16.489], [-6.355, -12.07, 16.463], [-1.811, -18.506, 16.462], [-4.082, -15.29, 16.455], [-6.143, -21.723, 16.457], [-1.032, -3.219, 14.667], [-3.304, 0.0, 14.667], [-3.097, -9.656, 14.667], [-5.368, -6.437, 14.667], [-0.826, -12.875, 14.667], [-2.891, -19.312, 14.667], [-5.162, -16.093, 14.667], [-7.227, -22.531, 14.667], [-3.2, -4.828, 14.667], [-5.472, -1.609, 14.667], [-5.265, -11.265, 14.667], [-0.929, -8.047, 14.667], [-2.994, -14.484, 14.667], [-5.059, -20.922, 14.667], [-7.33, -17.703, 14.667], [-2.788, -24.14, 14.667], [-3.252, -2.414, 14.496], [-7.175, -24.945, 14.496], [-5.317, -8.851, 14.496], [-0.981, -5.633, 14.496], [-3.046, -12.07, 14.496], [-5.11, -18.507, 14.496], [-7.382, -15.289, 14.496], [-2.839, -21.726, 14.496], [-4.336, -3.219, 12.681], [-8.259, -25.75, 12.681], [-6.401, -9.656, 12.681], [-2.065, -6.437, 12.681], [-4.13, -12.875, 12.681], [-6.194, -19.312, 12.681], [-1.858, -16.093, 12.681], [-3.923, -22.531, 12.681], [-6.504, -4.828, 12.681], [-2.168, -1.609, 12.681], [-1.962, -11.265, 12.681], [-4.233, -8.047, 12.681], [-6.298, -14.484, 12.681], [-1.755, -20.922, 12.681], [-4.026, -17.703, 12.681], [-6.091, -24.14, 12.681], [-6.556, -2.414, 12.747], [-3.872, -24.945, 12.747], [-2.013, -8.851, 12.747], [-4.284, -5.633, 12.747], [-6.349, -12.07, 12.747], [-1.807, -18.507, 12.747], [-4.078, -15.289, 12.747], [-6.143, -21.726, 12.747], [-1.032, -3.219, 10.839], [-4.956, -25.75, 10.839], [-3.097, -9.656, 10.839], [-5.368, -6.437, 10.839], [-0.826, -12.875, 10.839], [-2.891, -19.312, 10.839], [-5.162, -16.093, 10.839], [-7.227, -22.531, 10.839], [-3.2, -4.828, 10.839], [-5.472, -1.609, 10.839], [-5.265, -11.265, 10.839], [-0.929, -8.047, 10.839], [-2.994, -14.484, 10.839], [-5.059, -20.922, 10.839], [-7.33, -17.703, 10.839], [-2.788, -24.14, 10.839], [-3.252, -2.414, 10.78], [-7.175, -24.945, 10.78], [-5.317, -8.851, 10.78], [-0.981, -5.633, 10.78], [-3.046, -12.07, 10.78], [-5.11, -18.507, 10.78], [-7.382, -15.289, 10.78], [-2.839, -21.726, 10.78], [-4.336, -3.219, 8.867], [-8.259, -25.75, 8.867], [-6.401, -9.656, 8.867], [-2.065, -6.437, 8.867], [-4.13, -12.875, 8.867], [-6.194, -19.312, 8.867], [-1.858, -16.093, 8.867], [-3.923, -22.531, 8.867], [-6.504, -4.828, 8.867], [-2.168, -1.609, 8.867], [-1.962, -11.265, 8.867], [-4.233, -8.047, 8.867], [-6.298, -14.484, 8.867], [-1.755, -20.922, 8.867], [-4.026, -17.703, 8.867], [-6.091, -24.14, 8.867], [-6.556, -2.414, 9.014], [-3.872, -24.945, 9.014], [-2.013, -8.851, 9.014], [-4.284, -5.633, 9.014], [-6.349, -12.07, 9.014], [-1.807, -18.507, 9.014], [-4.078, -15.289, 9.014], [-6.143, -21.726, 9.014], [-1.032, -3.219, 7.0], [-4.956, -25.75, 7.0], [-3.097, -9.656, 7.0], [-5.368, -6.437, 7.0], [-0.826, -12.875, 7.0], [-2.891, -19.312, 7.0], [-5.162, -16.093, 7.0], [-7.227, -22.531, 7.0], [-3.2, -4.828, 7.0], [-5.472, -1.609, 7.0], [-5.265, -11.265, 7.0], [-0.929, -8.047, 7.0], [-2.994, -14.484, 7.0], [-5.059, -20.922, 7.0], [-7.33, -17.703, 7.0], [-2.788, -24.14, 7.0], [-3.252, -2.414, 7.082], [-7.175, -24.945, 7.082], [-5.317, -8.851, 7.082], [-0.981, -5.633, 7.082], [-3.046, -12.07, 7.082], [-5.11, -18.507, 7.082], [-7.382, -15.289, 7.082], [-2.839, -21.726, 7.082]]}, "structure_after_dft": {"cell_A": [[-6.607, 0.0, 0.0], [-1.652, -25.749, 0.0], [0.0, 0.0, 30.228]], "symbols": ["Mo", "Se", "Se", "Mo", "Se", "Se", "Mo", "Se", "Se", "Mo", "Se", "Se", "Mo", "Se", "Se", "Mo", "Se", "Se", "Mo", "Se", "Se", "Mo", "Se", "Se", "Mo", "Se", "Se", "Mo", "Se", "Se", "Mo", "Se", "Se", "Mo", "Se", "Se", "Mo", "Se", "Se", "Mo", "Se", "Se", "Mo", "Se", "Se", "Mo", "Se", "Se", "Mo", "Se", "Se", "Mo", "Se", "Se", "Si", "Si", "Si", "Si", "Si", "Si", "Si", "Si", "Si", "Si", "Si", "Si", "Si", "Si", "Si", "Si", "Ni", "Ni", "Ni", "Ni", "Ni", "Ni", "Ni", "Ni", "Si", "Si", "Si", "Si", "Si", "Si", "Si", "Si", "Si", "Si", "Si", "Si", "Si", "Si", "Si", "Si", "Ni", "Ni", "Ni", "Ni", "Ni", "Ni", "Ni", "Ni", "Si", "Si", "Si", "Si", "Si", "Si", "Si", "Si", "Si", "Si", "Si", "Si", "Si", "Si", "Si", "Si", "Ni", "Ni", "Ni", "Ni", "Ni", "Ni", "Ni", "Ni", "Si", "Si", "Si", "Si", "Si", "Si", "Si", "Si", "Si", "Si", "Si", "Si", "Si", "Si", "Si", "Si", "Ni", "Ni", "Ni", "Ni", "Ni", "Ni", "Ni", "Ni", "Si", "Si", "Si", "Si", "Si", "Si", "Si", "Si", "Si", "Si", "Si", "Si", "Si", "Si", "Si", "Si", "Ni", "Ni", "Ni", "Ni", "Ni", "Ni", "Ni", "Ni", "Si", "Si", "Si", "Si", "Si", "Si", "Si", "Si", "Si", "Si", "Si", "Si", "Si", "Si", "Si", "Si", "Ni", "Ni", "Ni", "Ni", "Ni", "Ni", "Ni", "Ni"], "positions_A": [[-9.053, -33.338, 21.442], [-9.054, -31.428, 23.093], [-9.06, -31.436, 19.788], [-5.746, -33.338, 21.418], [-5.756, -31.436, 23.08], [-5.755, -31.425, 19.748], [-7.407, -30.475, 21.427], [-7.408, -28.582, 23.1], [-7.419, -28.55, 19.776], [-9.063, -27.615, 21.457], [-9.059, -25.719, 23.129], [-9.065, -25.692, 19.818], [-4.104, -30.48, 21.436], [-4.108, -28.582, 23.105], [-4.101, -28.566, 19.793], [-5.758, -27.618, 21.45], [-5.759, -25.724, 23.127], [-5.754, -25.7, 19.806], [-7.406, -24.754, 21.475], [-7.407, -22.856, 23.145], [-7.406, -22.838, 19.82], [-9.056, -21.89, 21.491], [-9.052, -19.984, 23.152], [-9.055, -19.976, 19.834], [-4.107, -24.756, 21.483], [-4.102, -22.852, 23.148], [-4.102, -22.839, 19.841], [-5.756, -21.894, 21.495], [-5.75, -19.985, 23.153], [-5.747, -19.986, 19.84], [-7.4, -19.029, 21.494], [-7.398, -17.118, 23.147], [-7.394, -17.129, 19.824], [-9.044, -16.164, 21.484], [-9.045, -14.252, 23.134], [-9.046, -14.266, 19.807], [-4.097, -19.028, 21.498], [-4.09, -17.115, 23.149], [-4.093, -17.12, 19.84], [-5.745, -16.168, 21.492], [-5.74, -14.25, 23.137], [-5.738, -14.27, 19.83], [-7.394, -13.31, 21.473], [-7.396, -11.39, 23.114], [-7.381, -11.42, 19.799], [-4.086, -13.302, 21.472], [-4.086, -11.386, 23.115], [-4.099, -11.406, 19.794], [-5.742, -10.445, 21.457], [-5.74, -8.527, 23.097], [-5.759, -8.548, 19.787], [-2.438, -10.45, 21.442], [-2.449, -8.536, 23.088], [-2.429, -8.556, 19.76], [-4.272, -3.184, 16.508], [0.062, 0.03, 16.52], [-6.34, -9.636, 16.516], [-2.004, -6.407, 16.506], [-4.069, -12.854, 16.523], [-6.138, -19.277, 16.522], [-1.8, -16.062, 16.521], [-3.866, -22.501, 16.526], [-6.562, -4.853, 16.513], [-2.226, -1.626, 16.524], [-2.027, -11.298, 16.517], [-4.296, -8.081, 16.51], [-6.36, -14.515, 16.523], [-1.812, -20.954, 16.518], [-4.085, -17.736, 16.519], [-6.149, -24.162, 16.523], [-6.552, -2.415, 16.496], [-3.87, -24.94, 16.479], [-2.015, -8.852, 16.51], [-4.283, -5.634, 16.516], [-6.35, -12.074, 16.491], [-1.808, -18.506, 16.488], [-4.078, -15.293, 16.487], [-6.144, -21.72, 16.482], [-1.032, -3.219, 14.69], [-3.304, 0.0, 14.69], [-3.097, -9.656, 14.69], [-5.368, -6.437, 14.69], [-0.826, -12.875, 14.69], [-2.891, -19.312, 14.69], [-5.162, -16.093, 14.69], [-7.227, -22.531, 14.69], [-3.2, -4.828, 14.69], [-5.472, -1.609, 14.69], [-5.265, -11.265, 14.69], [-0.929, -8.047, 14.69], [-2.994, -14.484, 14.69], [-5.059, -20.922, 14.69], [-7.33, -17.703, 14.69], [-2.788, -24.14, 14.69], [-3.252, -2.414, 14.506], [-7.175, -24.945, 14.506], [-5.317, -8.851, 14.506], [-0.981, -5.633, 14.506], [-3.046, -12.07, 14.506], [-5.11, -18.507, 14.506], [-7.382, -15.289, 14.506], [-2.839, -21.726, 14.506], [-4.336, -3.219, 12.692], [-8.259, -25.75, 12.692], [-6.401, -9.656, 12.692], [-2.065, -6.437, 12.692], [-4.13, -12.875, 12.692], [-6.194, -19.312, 12.692], [-1.858, -16.093, 12.692], [-3.923, -22.531, 12.692], [-6.504, -4.828, 12.692], [-2.168, -1.609, 12.692], [-1.962, -11.265, 12.692], [-4.233, -8.047, 12.692], [-6.298, -14.484, 12.692], [-1.755, -20.922, 12.692], [-4.026, -17.703, 12.692], [-6.091, -24.14, 12.692], [-6.556, -2.414, 12.777], [-3.872, -24.945, 12.777], [-2.013, -8.851, 12.777], [-4.284, -5.633, 12.777], [-6.349, -12.07, 12.777], [-1.807, -18.507, 12.777], [-4.078, -15.289, 12.777], [-6.143, -21.726, 12.777], [-1.032, -3.219, 10.868], [-4.956, -25.75, 10.868], [-3.097, -9.656, 10.868], [-5.368, -6.437, 10.868], [-0.826, -12.875, 10.868], [-2.891, -19.312, 10.868], [-5.162, -16.093, 10.868], [-7.227, -22.531, 10.868], [-3.2, -4.828, 10.868], [-5.472, -1.609, 10.868], [-5.265, -11.265, 10.868], [-0.929, -8.047, 10.868], [-2.994, -14.484, 10.868], [-5.059, -20.922, 10.868], [-7.33, -17.703, 10.868], [-2.788, -24.14, 10.868], [-3.252, -2.414, 10.784], [-7.175, -24.945, 10.784], [-5.317, -8.851, 10.784], [-0.981, -5.633, 10.784], [-3.046, -12.07, 10.784], [-5.11, -18.507, 10.784], [-7.382, -15.289, 10.784], [-2.839, -21.726, 10.784], [-4.336, -3.219, 8.886], [-8.259, -25.75, 8.886], [-6.401, -9.656, 8.886], [-2.065, -6.437, 8.886], [-4.13, -12.875, 8.886], [-6.194, -19.312, 8.886], [-1.858, -16.093, 8.886], [-3.923, -22.531, 8.886], [-6.504, -4.828, 8.886], [-2.168, -1.609, 8.886], [-1.962, -11.265, 8.886], [-4.233, -8.047, 8.886], [-6.298, -14.484, 8.886], [-1.755, -20.922, 8.886], [-4.026, -17.703, 8.886], [-6.091, -24.14, 8.886], [-6.556, -2.414, 9.041], [-3.872, -24.945, 9.041], [-2.013, -8.851, 9.041], [-4.284, -5.633, 9.041], [-6.349, -12.07, 9.041], [-1.807, -18.507, 9.041], [-4.078, -15.289, 9.041], [-6.143, -21.726, 9.041], [-1.032, -3.219, 7.05], [-4.956, -25.75, 7.05], [-3.097, -9.656, 7.05], [-5.368, -6.437, 7.05], [-0.826, -12.875, 7.05], [-2.891, -19.312, 7.05], [-5.162, -16.093, 7.05], [-7.227, -22.531, 7.05], [-3.2, -4.828, 7.05], [-5.472, -1.609, 7.05], [-5.265, -11.265, 7.05], [-0.929, -8.047, 7.05], [-2.994, -14.484, 7.05], [-5.059, -20.922, 7.05], [-7.33, -17.703, 7.05], [-2.788, -24.14, 7.05], [-3.252, -2.414, 7.097], [-7.175, -24.945, 7.097], [-5.317, -8.851, 7.097], [-0.981, -5.633, 7.097], [-3.046, -12.07, 7.097], [-5.11, -18.507, 7.097], [-7.382, -15.289, 7.097], [-2.839, -21.726, 7.097]]}}], "run_times": ["starting structure from the learned potential PET-MAD, 2 runs (174 to 198 atoms): 78 to 98 s each on 16 vCPUs (AMD EPYC).", "r²SCAN+rVV10 relaxation in our DFT code, 2 runs (174 to 198 atoms): 912 to 1,448 s each on 60 vCPUs (AMD EPYC).", "r²SCAN+rVV10 single point in our DFT code, 2 runs (174 to 198 atoms): 300 to 312 s each on 60 vCPUs (AMD EPYC).", "r²SCAN+rVV10 single points on the whole and its two parts in our DFT code, 2 runs (174 to 198 atoms): 572 to 805 s each on 60 vCPUs (AMD EPYC, Intel Xeon)."]}